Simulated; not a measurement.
{"formula": "Rb2BaSnSe4", "space_group": "I-42m", "property": "refractive index and optical absorption", "method": {"name": "r²SCAN+rVV10 by independent particles, moved to HSE06's gap, without excitons, local fields, phonons or spin–orbit coupling", "program": "dft", "known_error": "In our tests on 54 crystals with direct gaps over 1.2 eV, it missed the refractive index measured below the gap by 3% on average, while Abbe numbers were about a quarter too high, and absorption near the edge was often only half the measured."}, "notes": ["The onsets share the error of HSE06's gap. In our tests on 150 semiconductors to which it gave 1 to 4 eV, HSE06 missed the measured gap by 0.3 eV on average, and was up to about 1 eV too narrow in ionic ones.", "The remaining notes are on the crystal's structure and ground state.", "The gap in r²SCAN+rVV10 is typically 20 to 30% too narrow, by our tests."], "caution": "Some of these results are doubtful; see the notes after them.", "structure": {"cell": {"a": 8.153, "c": 7.858}, "sites": [["Rb", "4c", 0, 0.5, 0], ["Ba", "2a", 0, 0, 0], ["Sn", "2b", 0, 0, 0.5], ["Se", "8i", 0.1805, 0.1805, 0.3091]], "relaxed_in": "r²SCAN+rVV10", "starting_structure": "a calculated one, made by putting other elements into a structure from the Materials Project or the Crystallography Open Database and relaxing it with the learned potential PET-OMat"}, "values": {"refractive_index_at_long_wavelengths": 2.25, "electronic_permittivity": 5.07, "refractive_index_at_589_nm": 2.41, "refractive_index_at_589_nm_by_polarisation": {"across c": 2.39, "along c": 2.46}, "birefringence_at_long_wavelengths": 0.064, "birefringence_at_589_nm": 0.074, "abbe_number": 8.2, "onset_of_direct_absorption_at_1_per_μm_eV": 2.83, "onset_above_band_gap_eV": 0.03, "onset_of_direct_absorption_at_10_per_μm_eV": 3.22, "direct_absorption_at_589_nm_per_μm": 0, "efficiency_of_an_ideal_solar_cell_0.5_μm_thick_by_direct_absorption_percent": 6.7}, "ground_state": {"method": "r²SCAN+rVV10", "program": "dft", "energy_above_hull_meV_per_atom": 10, "magnetic_order": "none"}, "notes_on_the_results": {"notes": ["Every transition is moved up by 0.50 eV, which makes the least direct gap 2.80 eV, as in HSE06. That is also its band gap.", "The transition across r²SCAN+rVV10's least direct gap, at Γ, is allowed: its Kane energy 2|p|²/m is 2.10 eV, as a mean over polarisations (0.00 across c and 6.3 along c). Another strong transition lies only 0.03 eV higher, and isn't counted.", "The polarisations' onsets lie close together: their spread, from where one reaches 1 per μm to where all do, is 0.03 eV.", "Up to 10 eV, the mean ε₂, smoothed by 0.1 eV, has peaks of 6.3 at 3.5 eV and 9.4 at 5.5 eV.", "Sunlight (AM1.5G) offers 3.1 mA/cm² above the band gap of 2.80 eV, of which a film 500 nm thick on a mirror, with no reflection at its front, absorbs 2.9. With only the radiative loss of a perfect absorber with that gap, a film's efficiency would be 6.7%.", "Spin–orbit coupling, which is left out, narrows the least direct gap by 0.13 eV, and may move the onsets by as much. The Abbe number would be lower, with the edge so near to blue light."]}, "run_times": {"this_property": ["HSE06 single point (8 atoms, 32 k-points): 15 s on 16 vCPUs (AMD EPYC).", "r²SCAN+rVV10 single point with independent-particle optics (8 atoms, 4×4×4 k-mesh, 104 bands, k·p interpolation between the k-points): 49 s on 4 vCPUs (Intel Xeon).", "r²SCAN+rVV10 single point with independent-particle optics (8 atoms, 4×4×4 k-mesh, 1 k-point for the optics, 22 empty bands): 28 s on 4 vCPUs (Intel Xeon).", "Together these used 9.1 vCPU-minutes."]}}